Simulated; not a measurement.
{"formula": "Sr2InAlS5", "space_group": "Cmc2_1", "property": "spontaneous polarisation and its reversal", "method": {"name": "r²SCAN, by the Berry phase along a path from a relaxed non-polar structure, at 0 K", "program": "The DFT code, with our own scripts for that structure, the path, the branch and the barrier", "known_error": "In our tests on 22 ferroelectric phases, the polarisation at 0 K was typically 28% from the one measured at finite temperature and usually too high, by half or more in all five with barriers under 5 meV per atom. At worst it was 6.6 times the measured one in SrBi₂Ta₂O₉ and 3.5 times in Sn₂P₂S₆, or 1.9 and 2.3 times other published values, which we took up only after seeing those misses. No measurement tests the barrier or the field."}, "notes": ["The polarisation is the change from the reference, a non-polar structure halfway to the reversed crystal, on the one branch that the Berry phase follows over 6 points of a path from there to the crystal, which are interpolated and not relaxed. It is the charge that this route carries, and one that moves other atoms, or turns whole molecules, can give another size or the opposite sign.", "The reference was relaxed with its symmetry held, and is given with its own axes, origin and order of sites.", "The ideal field comes from the path's steepest slope of the energy against the polarisation, with the whole crystal turning over at once. Real crystals switch at far lower fields, by moving the walls between domains, if they don't break down first.", "Of three far references that were found, DFT was given only the two that a learned potential, PET-OMat, chose after relaxing each itself. No value here is the potential's.", "References were sought only in the crystal's primitive cell. An antipolar order that needs a larger cell wasn't tried, and could lie far lower, even below the crystal.", "The remaining notes are on the crystal's structure and ground state.", "The gap in r²SCAN is typically 20 to 30% too narrow, by our tests."], "caution": "Some of these results are doubtful; see the notes after them.", "values": {"spontaneous_polarisation_μC_per_cm2": 34.8, "switching_barrier_upper_bound_meV_per_atom": 158, "polar_well_depth_upper_bound_meV_per_atom": 141, "ideal_switching_field_upper_bound_MV_per_cm": 79.5, "its_components_along_the_axes_μC_per_cm2": {"c": 34.8}, "quanta_between_branches_μC_per_cm2": {"c": 46.5}, "shifts_along_the_polarisation_Å": {"Sr1": 0.36, "Sr2": 0.33, "In": -0.05, "Al": 1.05, "S1": -0.18, "S2": -0.12, "S3": 0.06, "S4": 0.3, "S5": -0.06}, "reference_band_gap_eV": 0.35, "reference_energy_above_the_crystal_meV_per_atom": 141, "reference_structure": {"space_group": "Cmcm", "cell": {"a": 3.92, "b": 18.934, "c": 11.81}, "sites": [["Sr", "8f", 0, 0.4018, 0.0657], ["In", "4c", 0, 0.7287, 0.25], ["Al", "4c", 0, 0.0902, 0.25], ["S", "4a", 0, 0, 0], ["S", "4c", 0, 0.5323, 0.25], ["S", "4c", 0, 0.8552, 0.25], ["S", "8f", 0, 0.1811, 0.1129]]}}, "structure": {"cell": {"a": 3.877, "b": 17.774, "c": 12.196}, "sites": [["Sr", "4a", 0, 0.1128, 0], ["Sr", "4a", 0, 0.1242, 0.3657], ["In", "4a", 0, 0.2164, 0.6502], ["Al", "4a", 0, 0.4386, 0.2406], ["S", "4a", 0, 0.0476, 0.6396], ["S", "4a", 0, 0.2865, 0.0078], ["S", "4a", 0, 0.3161, 0.2968], ["S", "4a", 0, 0.3557, 0.6791], ["S", "4a", 0, 0.4984, 0.3992]], "relaxed_in": "r²SCAN", "starting_structure": "a calculated one from the Alexandria database"}, "ground_state": {"method": "r²SCAN", "program": "dft", "energy_above_hull_meV_per_atom": 23, "magnetic_order": "none"}, "notes_on_the_results": {"notes": ["The shifts of the crystal's sites run from the reference to the crystal, and are measured from the mean of the S atoms. The largest shift in any direction is 1.17 Å, of Al.", "The path has a hump, 63% of the way from the crystal to the reference. It may be far smaller or absent on a better path, and another route could be easier. Without the hump, the barrier would be the reference's own height.", "The path has a gap at every point that was calculated.", "The search went on to far references, which take a large shear, or a shift of over 1.2 Å for some atom or 0.56 Å as a root mean square. Their paths' values are printed only for comparison, since a real crystal may well not switch by so long a route.", "A far one, in space group C2/c, lies 283 meV per atom above the crystal. Its unrelaxed path's barrier is 300 meV per atom, and it carries 58.2 μC/cm².", "A far one, in space group Cmcm, lies 142 meV per atom above the crystal. Its unrelaxed path's barrier is 469 meV per atom, and it carries 58.2 μC/cm²."]}, "run_times": {"this_property": ["r²SCAN relaxation (18 atoms, 24 k-points, 12 steps): 62 s on 4 vCPUs (AMD EPYC).", "r²SCAN relaxation, 5 runs (18 atoms): from 6 s (24 k-points, 2 steps) to 22 s (81 k-points, 7 steps) on 16 vCPUs, summing to 79 s.", "r²SCAN single point, 2 runs (18 atoms): 23 s (120 k-points) and 25 s (80 k-points) on 4 vCPUs (AMD EPYC).", "r²SCAN single point (18 atoms, 120 k-points): 12 s on 16 vCPUs (AMD EPYC).", "r²SCAN single point with band energies, 6 runs (18 atoms): from 9 s (81 k-points, bands at 18 k-points) to 18 s (81 k-points, bands at 87 k-points) on 16 vCPUs (AMD EPYC), summing to 78 s.", "r²SCAN single point with Berry-phase polarisation, 27 runs (18 atoms): from 11 s (147 k-points) to 33 s (256 k-points) on 16 vCPUs (AMD EPYC), summing to 9.4 min.", "The learned potential PET-OMat, screening of polarisation-switching paths (18 atoms, 3 paths): 29 s on 4 vCPUs (AMD EPYC).", "Together these used 3.4 vCPU-hours."]}}